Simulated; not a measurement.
{"formula": "LaScZn17", "space_group": "R3m", "property": "relaxed structure and formation energy", "method": {"name": "r²SCAN", "program": "dft", "known_error": "On alloys and other crystals with few anions or none in our tests, it missed measured formation enthalpies by 0.05 eV per atom and volumes by 1.5% on average. Its competing phases and elements may have used any of our builds. Put on one zero, their energies agreed within 0.13 meV per atom in nine of ten, but about one magnetic run in fifty ended in another state."}, "notes": ["A learned potential took the relaxation's first steps, and DFT finished it. No distortion of lower symmetry was looked for, except any that an order of spins or orbitals brings, so the crystal may be unstable against one.", "The hull is built from a list of measured and predicted phases of these elements, in the same method. Most of those were relaxed by a learned potential and then loosely by DFT, which in a few left the potential's cell as it was.", "In our tests the cohesive energies of 22 transition metals missed by 0.4 eV per atom on average, and a compound carries its elements' errors in proportion.", "The states at the Fermi level are averaged over about 0.1 eV.", "A label such as Zn1 counts that element's sites, in the structure's order.", "The formation energy is relative to double hcp La, hcp Sc (ferromagnetic in r²SCAN, unlike the real metal; the moments lower that metal by about 40 meV per Sc atom) and hcp Zn.", "Our list of phases has no other structure of this formula, so none was compared."], "structure": {"cell": {"a": 8.886, "c": 13.003}, "sites": [["La", "3a", 0, 0, 0.0008], ["Sc", "3a", 0, 0, 0.3314], ["Zn", "3a", 0, 0, 0.5601], ["Zn", "3a", 0, 0, 0.7587], ["Zn", "9b", 0.1666, 0.8334, 0.15], ["Zn", "9b", 0.1688, 0.8312, 0.4985], ["Zn", "9b", 0.1742, 0.8258, 0.8448], ["Zn", "18c", 0.0405, 0.3696, 0.3307]], "relaxed_in": "r²SCAN", "before_relaxation": {"source": "a calculated one from the Alexandria database", "space_group": "R3m", "cell": {"a": 8.999, "c": 13.193}, "sites": [["La", "3a", 0, 0, 0], ["Sc", "3a", 0, 0, 0.3315], ["Zn", "3a", 0, 0, 0.559], ["Zn", "3a", 0, 0, 0.7586], ["Zn", "9b", 0.1665, 0.8335, 0.1484], ["Zn", "9b", 0.1698, 0.8302, 0.4992], ["Zn", "9b", 0.176, 0.824, 0.8458], ["Zn", "18c", 0.0392, 0.3682, 0.3308]]}}, "values": {"formation_energy_eV_per_atom": -0.245, "energy_above_hull_meV_per_atom": 20, "cohesive_energy_eV_per_atom": 1.98, "band_gap_eV": 0.0, "states_at_fermi_level_per_eV_per_atom": 0.22, "unenhanced_sommerfeld_coefficient_mJ_per_K2_per_mol_of_atoms": 0.52, "density_g_per_cm3": 7.26, "volume_Å3_per_atom": 15.6, "magnetic_order": "none", "dimensions_of_bonding": 3, "is_polar": true, "nearest_neighbours_Å": {"Zn–Zn": 2.54, "Sc–Zn": 2.97, "La–Zn": 3.15}, "neighbours": {"La": "19 Zn at 3.15 to 3.36 Å", "Sc": "19 Zn at 2.97 to 3.48 Å", "Zn1": "13 Zn at 2.58 to 2.95 Å and 1 Sc at 2.97 Å", "Zn2": "13 Zn (1 at 2.58, 3 at 2.71 and 9 at 2.90 Å) and 1 La at 3.15 Å", "Zn3": "9 Zn at 2.54 to 2.75 Å, 1 La at 3.22 Å and 2 Sc at 3.24 and 3.48 Å", "Zn4": "10 Zn at 2.54 to 2.72 Å, 1 La at 3.35 Å and 1 Sc at 3.39 Å [icosahedron]", "Zn5": "9 Zn at 2.54 to 2.90 Å, 1 Sc at 3.16 Å and 2 La at 3.36 Å [distorted icosahedron]", "Zn6": "10 Zn at 2.54 to 2.95 Å, 1 Sc at 3.12 Å and 1 La at 3.17 Å"}, "lowest_mixture_of_other_formulas": [{"formula": "LaZn13", "space_group": "Fm-3c", "share_of_atoms": 0.737, "formation_energy_eV_per_atom": -0.249, "structure_is_from": "the Materials Project"}, {"formula": "ScZn3", "space_group": "Pnma", "share_of_atoms": 0.132, "formation_energy_eV_per_atom": -0.359, "structure_is_by_analogy": true}, {"formula": "Sc3Zn17", "space_group": "Im-3", "share_of_atoms": 0.132, "formation_energy_eV_per_atom": -0.263, "structure_is_from": "the Materials Project"}], "energy_above_that_mixture_meV_per_atom": 20}, "notes_on_the_results": {"notes": ["The relaxed crystal is itself among the listed phases, one from Alexandria.", "No lower state came from starting with parallel spins."]}, "run_times": {"relaxation_and_ground_state": ["The learned potential PET-MAD, first guess at the structure, which DFT may not use (19 atoms): 11 s on 4 vCPUs (AMD EPYC).", "r²SCAN single point, 2 runs (19 atoms): 21 s (112 k-points, light settings) and 25 s (32 k-points, spin-polarised) on 4 vCPUs (AMD EPYC).", "r²SCAN single point, 3 runs (19 atoms): from 8 s (112 k-points, spin-polarised, light settings) to 19 s (400 k-points) on 16 vCPUs (AMD EPYC), summing to 39 s.", "r²SCAN relaxation, 2 runs (19 atoms): 20 s (175 k-points, 5 steps) and 22 s (400 k-points, 3 steps) on 16 vCPUs (AMD EPYC).", "r²SCAN single point with band energies (19 atoms, 175 k-points, bands at 98 k-points): 25 s on 16 vCPUs (AMD EPYC).", "Together these used 32 vCPU-minutes."]}}